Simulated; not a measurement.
{"formula": "CsRbBr2", "space_group": "P4/mmm", "property": "effective masses", "method": {"name": "r²SCAN+rVV10 without spin–orbit coupling or phonons, as the bare bands' conductivity masses, averaged over each edge's carriers at 300 K", "program": "The DFT code and BoltzTraP2 26.3.1", "known_error": "In our tests against HSE06 with spin–orbit coupling, r²SCAN's mean masses were 8% off for the electrons of 12 semiconductors and 13% off for the holes of nine, which were mostly too light."}, "notes": ["A carrier's mass is the harmonic mean over directions.", "The distance to the next band is the least at one k-point, among the states within 0.1 eV of the edge.", "The remaining notes are on the crystal's structure and ground state.", "The gap of a halide in r²SCAN+rVV10 is typically 25 to 35% too narrow, by our tests."], "caution": "Some of these results are doubtful; see the notes after them.", "structure": {"cell": {"a": 4.164, "c": 8.363}, "sites": [["Cs", "1a", 0, 0, 0], ["Rb", "1b", 0, 0, 0.5], ["Br", "2h", 0.5, 0.5, 0.261]], "relaxed_in": "r²SCAN+rVV10", "starting_structure": "a calculated one from the Alexandria database"}, "values": {"electron_mass_mₑ": 0.32, "electron_masses_by_direction_mₑ": {"in the ab plane": 0.32, "along c": 0.33}, "electron_density_of_states_mass_mₑ": 0.32, "effective_density_of_conduction_states_at_300_K_per_cm3": 4.5e+18, "conduction_bottom_at": "Γ", "distance_to_the_next_conduction_band_eV": 0.31, "hole_mass_mₑ": 1.7, "hole_masses_by_direction_mₑ": {"in the ab plane": 1.6, "along c": 1.9}, "hole_density_of_states_mass_mₑ": 5.1, "effective_density_of_valence_states_at_300_K_per_cm3": 2.9e+20, "valence_top_at": "X", "distance_to_the_next_valence_band_eV": 0.0}, "ground_state": {"method": "r²SCAN+rVV10", "program": "dft", "energy_above_hull_meV_per_atom": 4, "magnetic_order": "none"}, "notes_on_the_results": {"notes": ["With spin–orbit coupling the valence top is at Γ, so the holes' masses may differ from these."]}, "run_times": {"this_property": ["r²SCAN+rVV10 single point with band energies, 4 runs (4 atoms, 64 k-points): from 5 s (bands at 50 k-points) to 18 s (bands at 273 k-points) on 4 vCPUs (Intel Xeon), summing to 43 s.", "r²SCAN+rVV10 single point with band energies, 2 runs (4 atoms, 64 k-points, bands at 320 k-points): 8 to 9 s each on 16 vCPUs (Intel Xeon).", "BoltzTraP2, band interpolation and Boltzmann transport (4 atoms, 8 bands, 575 irreducible k-points): 25 s on 4 vCPUs (AMD EPYC).", "Together these used 9.1 vCPU-minutes."]}}